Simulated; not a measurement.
{"formula": "Pt5Bi8I3", "space_group": "C2/m", "property": "Bader charges", "method": {"name": "r²SCAN+rVV10, with Bader's analysis of the density", "program": "our DFT code", "known_error": "In our tests on over 100 crystals, our DFT code's and VASP's mean charges of an element differed by 0.01 e in the median, and by about 0.3 e at most, in perchlorates, where our DFT code's match a calculation with all the electrons."}, "notes": ["Sites are numbered by element in the order of the structure's list, and are given only where an element's atoms differ by 0.05 e or more.", "A Bader charge is not an oxidation state: in a salt it's usually smaller, and in an alloy it also counts how the atoms share the space.", "Our own script averages the atoms' charges, and gives any maximum of the density on a bond between two like atoms of a non-metal or metalloid to those atoms.", "Electrons between the atoms, as in an electride, count as an atom's unless the density has a maximum there.", "The values leave out spin–orbit coupling."], "values": {"mean_charges_e": {"Pt": -0.79, "Bi": 0.7, "I": -0.54}, "charges_of_unlike_sites_e": {"Pt1": -0.6, "Pt2": -0.88, "Pt3": -0.8, "Bi1": 0.74, "Bi2": 0.67, "Bi3": 0.66, "Bi4": 0.73}, "mean_basin_volumes_Å3": {"Pt": 21.2, "Bi": 27.1, "I": 44.5}}, "structure": {"cell": {"a": 18.519, "b": 3.951, "c": 13.55, "beta": 113.06}, "sites": [["Pt", "2a", 0, 0, 0], ["Pt", "4i", 0.3458, 0, 0.6276], ["Pt", "4i", 0.4448, 0, 0.8427], ["Bi", "4i", 0.0195, 0, 0.2817], ["Bi", "4i", 0.1773, 0, 0.2291], ["Bi", "4i", 0.1822, 0, 0.5281], ["Bi", "4i", 0.3974, 0, 0.0225], ["I", "2d", 0, 0.5, 0.5], ["I", "4i", 0.1843, 0, 0.8289]], "relaxed_in": "r²SCAN+rVV10", "starting_structure": "a calculated one from the Materials Project"}, "ground_state": {"method": "r²SCAN+rVV10", "program": "our DFT code", "energy_above_hull_meV_per_atom": 28, "magnetic_order": "none"}, "run_times": {"this_property": ["Our DFT code, r²SCAN+rVV10 single point with Bader charges (16 atoms, 225 k-points): 35 s on 16 vCPUs (AMD EPYC)."]}}